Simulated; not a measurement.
{"material": "amorphous SiO₂/largely crystalline HfO₂ with an oxide layer of 75% Sr and 25% Te", "family": "dipole layers between amorphous silica and largely crystalline hafnia", "design": {"dopant": "Te", "codopant": "Sr", "share": 75}, "added_cations_1e14_per_cm2": {"Sr": 5.44, "Te": 1.81}, "method": "Learned potentials made this structure. NEP89 quenched the two films, and PET-MAD relaxed them, and then, with every mass set to 25 u, melted the middle of the stack at 5000 K, held it at 3200 K for 4.5 ps, cooled it to 1400 K in 9 ps and then to 100 K, and relaxed it. r²SCAN at 500 eV (PAW, Γ point, dipole correction) then relaxed it for up to 12 steps, towards 0.12 eV/Å. Atoms tagged 0 stayed where the potentials put them, and those tagged 2 moved as one body. The undoped stacks' and crystalline oxides' values were calculated beforehand in the DFT code, with the same PAW files. A threshold shift is the vacuum step of a blank, which is the same stack with a layer of HfO₂, less this stack's.", "check_against_measurements": "This method missed its check: for six elements, differences between mean shifts were 0.32 V off, where 0.25 was allowed and predicting no change gives 0.44. That supports a large change's direction, and not its size. The other quantities are unchecked. Measured with Sr alone, in other stacks: the most negative of five caps of unknown dose (Kirsch et al., Applied Physics Letters, 2008), whose shifts were 0.25 to 0.6 V in size (Sivasubramani et al., VLSI Symposium 2007). No measured shift was compared for Te.", "limits": "There is no silicon channel, gate metal or fixed charge, and the layer was put at the interface by hand. The potentials have no explicit long-range electrostatics. PET-MAD's energies favour large dipoles more than r²SCAN's do, so it probably exaggerates differences between layers. The slab's free faces can set its gap. The melt's height is fixed by an assumed volume for each oxide, which the added thickness mostly repeats.", "note": "This is one small glass. Its step scatters from glass to glass by 0.6 to 1.2 V, depending on the layer, so only the mean of many is a prediction. A state's shares are as the DFT code divides it among the atoms, and another division would give other shares.", "zero_of_the_shifts": "The blank only adds HfO₂ to HfO₂, which should shift nothing, yet its vacuum step lies 0.26 ± 0.05 V from that of the stack with no layer, for an unknown cause. So the zero of these shifts is unsure by about that much, and those from the blank were mostly more negative than the measured ones.", "threshold_shift_of_all_cells_V": {"mean": -1.175, "standard_error": 0.09, "cells": 128, "mean_from_the_stack_with_no_layer": -0.911}, "r2SCAN": {"vacuum_step_hafnia_less_silica_eV": -0.016, "slab_gap_eV": 3.119, "highest_filled_state_shares": {"O": 0.95, "Si": 0.0, "Hf": 0.04, "Te": 0.01, "Sr": 0.0}, "lowest_empty_state_shares": {"O": 0.44, "Si": 0.01, "Hf": 0.03, "Te": 0.49, "Sr": 0.03}, "threshold_shift_V": -1.661, "largest_force_left_eV_per_angstrom": 0.108, "dopants": {"Sr": {"effective_coordination_number": 5.22, "oxygen_bond_angstrom": 2.494, "share_of_its_oxygens_on_Si": 0.36, "share_of_its_oxygens_on_Hf": 0.6}, "Te": {"effective_coordination_number": 3.34, "oxygen_bond_angstrom": 1.925, "share_of_its_oxygens_on_Si": 0.14, "share_of_its_oxygens_on_Hf": 0.71}}, "Si_O_Si_bridges": 45, "oxygens_on_one_Si": 6, "O_O_bonds": 0}, "structure_from_the_learned_potentials": {"cell_angstrom": [10.5, 10.5, 29.0], "elements": "O O O O Si O O Si Si Si O O Si O O O O Si Si O O O O O Si Si O Si O O O O O Si Si Si O Si Si Si Si O O O O O O Si O O O O O O O O O O Si Si Si O O Si O O Si O O O Si O O O Hf O O Hf O O O Hf O O Hf O Hf Hf O O O O Hf Hf Hf O O O Hf Hf O O O O O O O Hf Hf Hf Hf O O Hf Hf O O O O Hf O O Hf Hf O Hf O Hf O O O Hf O O O O O O Hf O O O O O Te O Sr Sr O O O O Sr Sr O Sr Te O O Sr O O", "tags": "010010111110011101101110100110101000000001110010011010100001000001101110212112121222212221121112211222222211111112221111121121121212121222221211111111111111111111", "positions_angstrom": [[6.782, 2.084, 7.279], [7.58, 8.937, 13.18], [2.41, 1.189, 8.077], [6.141, 0.869, 5.04], [2.232, 6.445, 13.272], [6.708, 7.78, 6.308], [5.886, 10.068, 11.528], [10.297, 1.18, 11.37], [10.277, 5.396, 9.542], [5.999, 8.908, 12.679], [2.625, 3.106, 11.847], [4.824, 8.987, 5.161], [7.979, 6.825, 6.726], [6.259, 0.065, 16.463], [4.656, 6.115, 9.782], [0.127, 6.979, 9.788], [10.348, 5.186, 7.962], [2.378, 0.398, 9.526], [8.912, 7.314, 9.626], [9.706, 1.882, 7.682], [1.243, 0.655, 10.719], [5.599, 7.445, 11.972], [8.689, 5.659, 9.94], [5.014, 4.557, 7.477], [5.231, 0.83, 10.841], [10.426, 5.354, 6.346], [1.465, 5.712, 5.894], [1.161, 3.838, 11.877], [2.106, 9.335, 9.146], [2.702, 5.34, 8.172], [0.692, 4.402, 10.417], [10.083, 3.88, 5.79], [0.097, 2.596, 12.116], [9.359, 0.531, 8.516], [7.016, 2.098, 5.667], [4.957, 0.007, 5.768], [5.346, 5.989, 5.218], [6.513, 0.741, 8.136], [1.21, 9.049, 7.8], [5.143, 7.518, 5.828], [9.977, 2.309, 6.136], [8.721, 8.486, 10.622], [9.737, 0.108, 12.49], [1.326, 5.029, 12.958], [9.336, 6.486, 5.851], [7.905, 10.429, 8.155], [3.741, 0.472, 10.33], [2.366, 6.455, 7.045], [0.948, 1.643, 5.801], [4.724, 4.82, 12.02], [6.106, 1.262, 9.585], [7.331, 5.355, 6.915], [1.144, 7.595, 13.542], [8.602, 1.874, 5.327], [4.061, 3.586, 9.744], [1.222, 7.476, 7.59], [6.362, 3.542, 5.266], [3.753, 7.246, 6.691], [2.174, 0.802, 6.481], [4.529, 6.366, 11.408], [5.979, 4.816, 6.196], [10.334, 9.829, 8.075], [5.356, 10.391, 7.366], [4.13, 4.898, 8.793], [1.809, 9.721, 6.452], [2.981, 6.774, 11.785], [4.14, 3.451, 11.363], [3.577, 0.885, 5.66], [9.358, 1.081, 10.06], [5.017, 2.145, 11.801], [8.604, 10.118, 13.69], [8.545, 7.534, 8.046], [7.647, 5.62, 22.134], [5.815, 1.704, 20.305], [2.395, 6.739, 22.43], [2.437, 7.029, 20.242], [2.384, 4.268, 20.042], [9.397, 1.487, 22.432], [9.23, 9.415, 19.5], [7.644, 8.146, 21.942], [7.859, 4.358, 17.932], [4.145, 4.155, 23.53], [4.137, 2.898, 21.947], [5.895, 8.111, 23.893], [2.394, 1.49, 22.432], [7.4, 1.683, 18.258], [5.897, 6.737, 22.425], [4.144, 9.404, 23.528], [2.398, 5.305, 23.96], [2.674, 10.042, 16.092], [9.462, 7.012, 20.341], [0.642, 8.145, 21.944], [7.689, 8.273, 19.92], [5.731, 0.554, 18.56], [0.987, 3.486, 16.48], [5.898, 5.303, 23.954], [0.643, 2.896, 21.949], [6.102, 9.497, 19.786], [7.702, 2.988, 19.806], [5.896, 1.488, 22.43], [9.396, 2.86, 23.902], [2.393, 8.112, 23.9], [5.895, 0.052, 23.957], [2.396, 0.054, 23.958], [4.145, 0.373, 22.138], [7.645, 2.895, 21.946], [6.01, 4.189, 19.865], [9.432, 5.76, 18.714], [4.073, 3.07, 19.802], [0.678, 2.946, 19.85], [4.11, 8.335, 19.78], [4.116, 6.971, 18.218], [9.566, 3.402, 15.94], [0.645, 9.401, 23.529], [7.646, 9.4, 23.527], [9.396, 0.05, 23.958], [4.132, 4.458, 18.216], [2.41, 9.543, 19.803], [5.772, 6.966, 20.28], [2.469, 0.185, 17.958], [9.474, 1.759, 20.202], [7.646, 0.371, 22.14], [2.383, 5.658, 18.571], [5.837, 5.709, 18.535], [9.394, 8.109, 23.896], [0.623, 8.494, 19.701], [2.361, 1.781, 20.308], [7.647, 4.154, 23.527], [5.365, 2.306, 14.971], [9.394, 5.303, 23.956], [9.255, 4.289, 20.082], [0.646, 4.152, 23.533], [2.289, 2.708, 15.284], [5.894, 2.863, 23.898], [7.631, 6.896, 18.492], [0.646, 0.369, 22.139], [0.647, 5.618, 22.14], [2.394, 2.862, 23.904], [9.397, 6.736, 22.427], [4.137, 8.148, 21.944], [0.767, 9.566, 17.92], [4.144, 5.622, 22.139], [0.52, 4.403, 18.373], [0.636, 6.974, 18.345], [6.957, 1.579, 15.55], [9.282, 6.097, 16.492], [4.106, 4.419, 15.567], [3.439, 0.88, 14.27], [6.171, 5.685, 16.469], [1.067, 1.927, 17.909], [3.37, 6.372, 14.38], [7.571, 0.918, 13.847], [9.463, 0.548, 17.681], [0.553, 8.566, 11.465], [4.084, 1.69, 18.265], [4.51, 8.284, 15.939], [8.036, 4.765, 16.032], [4.974, 9.304, 13.836], [9.373, 9.795, 15.048], [0.487, 8.066, 15.882], [4.28, 9.6, 18.128], [2.034, 5.219, 16.592]]}, "structure_after_r2SCAN": {"cell_angstrom": [10.5, 10.5, 29.0], "elements": "O O O O Si O O Si Si Si O O Si O O O O Si Si O O O O O Si Si O Si O O O O O Si Si Si O Si Si Si Si O O O O O O Si O O O O O O O O O O Si Si Si O O Si O O Si O O O Si O O O Hf O O Hf O O O Hf O O Hf O Hf Hf O O O O Hf Hf Hf O O O Hf Hf O O O O O O O Hf Hf Hf Hf O O Hf Hf O O O O Hf O O Hf Hf O Hf O Hf O O O Hf O O O O O O Hf O O O O O Te O Sr Sr O O O O Sr Sr O Sr Te O O Sr O O", "tags": "010010111110011101101110100110101000000001110010011010100001000001101110212112121222212221121112211222222211111112221111121121121212121222221211111111111111111111", "positions_angstrom": [[6.782, 2.084, 7.279], [7.544, 8.87, 13.11], [2.41, 1.189, 8.077], [6.141, 0.869, 5.04], [2.218, 6.426, 13.157], [6.708, 7.78, 6.308], [5.913, 10.017, 11.42], [10.274, 1.169, 11.367], [10.255, 5.381, 9.542], [5.981, 8.858, 12.58], [2.609, 3.086, 11.78], [4.824, 8.987, 5.161], [7.979, 6.825, 6.726], [6.121, -0.144, 16.193], [4.694, 6.103, 9.74], [0.11, 6.962, 9.786], [10.348, 5.186, 7.962], [2.374, 0.4, 9.53], [8.9, 7.303, 9.626], [9.706, 1.882, 7.682], [1.231, 0.651, 10.714], [5.637, 7.382, 11.886], [8.67, 5.654, 9.927], [5.014, 4.557, 7.477], [5.236, 0.81, 10.822], [10.426, 5.354, 6.346], [1.465, 5.712, 5.894], [1.146, 3.806, 11.843], [2.105, 9.336, 9.141], [2.702, 5.34, 8.172], [0.664, 4.36, 10.38], [10.083, 3.88, 5.79], [0.068, 2.587, 12.092], [9.359, 0.531, 8.516], [7.016, 2.098, 5.667], [4.957, 0.007, 5.768], [5.346, 5.989, 5.218], [6.513, 0.741, 8.136], [1.21, 9.049, 7.8], [5.143, 7.518, 5.828], [9.977, 2.309, 6.136], [8.706, 8.498, 10.592], [9.723, 0.079, 12.457], [1.302, 5.023, 12.882], [9.336, 6.486, 5.851], [7.905, 10.429, 8.155], [3.732, 0.456, 10.336], [2.366, 6.455, 7.045], [0.948, 1.643, 5.801], [4.717, 4.787, 11.982], [6.093, 1.281, 9.566], [7.331, 5.355, 6.915], [1.145, 7.587, 13.403], [8.602, 1.874, 5.327], [4.048, 3.572, 9.711], [1.222, 7.476, 7.59], [6.362, 3.542, 5.266], [3.753, 7.246, 6.691], [2.174, 0.802, 6.481], [4.538, 6.328, 11.364], [5.979, 4.816, 6.196], [10.334, 9.829, 8.075], [5.356, 10.391, 7.366], [4.13, 4.898, 8.793], [1.809, 9.721, 6.452], [2.982, 6.739, 11.679], [4.133, 3.418, 11.327], [3.577, 0.885, 5.66], [9.35, 1.086, 10.049], [5.024, 2.13, 11.76], [8.548, 10.068, 13.623], [8.545, 7.534, 8.046], [7.517, 5.327, 21.826], [5.674, 1.422, 20.007], [2.265, 6.446, 22.122], [2.313, 6.724, 19.939], [2.265, 3.972, 19.736], [9.267, 1.194, 22.124], [9.09, 9.134, 19.211], [7.515, 7.853, 21.634], [7.726, 4.101, 17.573], [4.015, 3.862, 23.222], [4.007, 2.606, 21.639], [5.766, 7.819, 23.585], [2.265, 1.197, 22.124], [7.278, 1.407, 17.981], [5.767, 6.445, 22.117], [4.015, 9.112, 23.22], [2.268, 5.012, 23.652], [2.518, 9.798, 15.893], [9.332, 6.725, 20.028], [0.512, 7.852, 21.636], [7.566, 7.987, 19.621], [5.608, 0.273, 18.299], [0.831, 3.238, 16.18], [5.769, 5.011, 23.646], [0.514, 2.603, 21.641], [5.983, 9.201, 19.499], [7.584, 2.718, 19.515], [5.766, 1.195, 22.122], [9.266, 2.567, 23.594], [2.263, 7.819, 23.592], [5.766, -0.241, 23.649], [2.267, -0.239, 23.65], [4.015, 0.08, 21.83], [7.515, 2.603, 21.638], [5.889, 3.904, 19.538], [9.306, 5.492, 18.388], [3.961, 2.798, 19.489], [0.558, 2.663, 19.543], [3.987, 8.038, 19.496], [3.995, 6.701, 17.907], [9.42, 3.171, 15.624], [0.515, 9.108, 23.221], [7.516, 9.107, 23.219], [9.266, -0.242, 23.65], [4.004, 4.186, 17.901], [2.288, 9.238, 19.561], [5.65, 6.664, 19.966], [2.339, -0.06, 17.774], [9.353, 1.49, 19.886], [7.516, 0.078, 21.832], [2.257, 5.38, 18.278], [5.719, 5.431, 18.221], [9.265, 7.816, 23.588], [0.486, 8.21, 19.434], [2.232, 1.469, 19.966], [7.517, 3.861, 23.219], [5.097, 2.034, 14.684], [9.265, 5.01, 23.648], [9.098, 4.032, 19.763], [0.516, 3.86, 23.225], [2.086, 2.516, 14.913], [5.765, 2.57, 23.59], [7.499, 6.632, 18.169], [0.516, 0.076, 21.831], [0.518, 5.325, 21.832], [2.264, 2.57, 23.596], [9.268, 6.444, 22.119], [4.007, 7.855, 21.636], [0.637, 9.332, 17.706], [4.015, 5.329, 21.831], [0.395, 4.14, 18.089], [0.514, 6.716, 18.049], [6.693, 1.46, 15.375], [9.17, 5.87, 16.181], [3.944, 4.21, 15.278], [3.194, 0.616, 14.081], [6.041, 5.426, 16.146], [0.945, 1.674, 17.599], [3.352, 6.321, 14.256], [7.52, 0.858, 13.735], [9.334, 0.289, 17.393], [0.542, 8.594, 11.405], [3.984, 1.433, 17.952], [4.442, 8.091, 15.736], [7.916, 4.562, 15.691], [4.877, 9.222, 13.658], [9.315, 9.712, 14.964], [0.398, 7.864, 15.728], [4.143, 9.346, 17.887], [1.88, 4.967, 16.288]]}, "run_times": ["melt and quench of 2 cells with the learned potential PET-MAD, 64 runs (162 atoms): 2,706 to 5,179 s each on 4 vCPUs (AMD EPYC, Intel Xeon).", "r²SCAN relaxation, 128 runs (162 atoms): 121 to 1,333 s each on 16 vCPUs (AMD EPYC, Intel Xeon).", "HSE06 single point, 4 runs (162 atoms): 609 to 1,243 s each on 16 vCPUs (AMD EPYC, Intel Xeon)."]}